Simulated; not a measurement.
{"formula": "Ti6In2C", "space_group": "Fm-3m", "property": "orbital make-up of the electronic states", "method": {"name": "r²SCAN, with Löwdin's projections of the states", "program": "our DFT code", "known_error": "In our tests on 61 crystals, our DFT code and VASP agreed within 0.05 eV on a centre and 1 point on a share nine times in ten, but another choice of orbitals often changes a share by 10 to 60% of itself, and typically moves a centre by 0.1 eV, or by 0.3 for an early metal's d and 0.7 for a metal's p."}, "notes": ["Our DFT code projects the states on free atoms' orbitals, made orthogonal by Löwdin's method, and our own script averages over energy, so counts and shares are approximate.", "A shell's centre is the mean energy of the middle 80% of its filled states, over all its element's atoms, and its marks are the means around their 10% and 90% points. Its count includes its share of the bonds, so a formally empty shell has one too.", "Energies are from the Fermi level, and states are counted down to −17 eV. A shell may have gaps between its marks, so its centre is a mean and needn't be a level. Weight in a distant band can pull a mark far out, and the centre too.", "Densities of states are of both spins, and are converged to about 5%, except beside narrow peaks and in dips. Those at the Fermi level are averaged over about 0.1 eV, so beside a steep edge they take in its tail.", "The rest of the states lies in shells that aren't named, such as most elements' outer s, or in no orbital, as between the atoms. Most metals' empty p shells aren't projected on, so their neighbours' counts and shares take in part of that weight.", "These states are calculated without spin–orbit coupling, which would split In 5p.", "The remaining notes are on the crystal's structure and ground state.", "r²SCAN can give a metal moments that are too large, or that the real one lacks, and can choose the wrong order."], "values": {"filled_shells": {"Ti 3d": {"electrons_per_atom": 2.9, "centre_eV": -1.59, "lower_mark_eV": -4.5, "upper_mark_eV": -0.2}, "In 5s": {"electrons_per_atom": 1.2, "centre_eV": -6.41, "lower_mark_eV": -7.4, "upper_mark_eV": -3.9}, "In 5p": {"electrons_per_atom": 2.8, "centre_eV": -2.4, "lower_mark_eV": -4.8, "upper_mark_eV": -1.2}, "C 2p": {"electrons_per_atom": 3.4, "centre_eV": -3.68, "lower_mark_eV": -4.8, "upper_mark_eV": -1.9}}, "states_at_the_fermi_level_per_eV_per_atom": 0.81, "mean_states_per_eV_per_atom_in_ranges_from_the_fermi_level": {"−1.5 to 0 eV": 0.81, "−0.3 to 0 eV": 0.95, "0 to 0.3 eV": 0.5, "0 to 1.5 eV": 0.93}, "shares_at_the_fermi_level_percent": {"Ti 3d": 95, "In 5p": 1, "the rest": 4}, "states_at_the_fermi_level_per_eV_per_atom_of_its_element": {"Ti 3d": 1.15, "In 5s": 0.001, "In 5p": 0.039, "C 2p": 0.017}}, "structure": {"cell": {"a": 8.427}, "sites": [["Ti", "24e", 0.2524, 0, 0], ["In", "8c", 0.25, 0.25, 0.25], ["C", "4a", 0, 0, 0]], "relaxed_in": "r²SCAN", "starting_structure": "a calculated one from the Alexandria database"}, "ground_state": {"method": "r²SCAN", "program": "our DFT code", "energy_above_hull_meV_per_atom": 30, "magnetic_order": "ferromagnetic"}, "notes_on_the_results": {"notes": ["Within 1.5 eV of the Fermi level the density of states, per eV and atom and averaged over about 0.1 eV, is highest (1.54) at +0.55 eV. It stays above half of that from +0.38 to +1.18 eV. Within 1.5 eV of the Fermi level it is lowest (0.34) at −0.85 eV."]}, "run_times": {"this_property": ["Our DFT code, r²SCAN single point with density of states (9 atoms, 7×7×7 k-mesh, 14×14×14 k-mesh for the density of states, spin-polarised): 20 s on 16 vCPUs (AMD EPYC)."]}}